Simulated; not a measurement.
{"material": "amorphous Si₉₅Al₅ oxynitride with 50% N", "nominal_atomic_percent": {"Al": 1.94, "N": 30.62, "O": 30.62, "Si": 36.82}, "how_its_cells_were_made": "The learned potential PET-MAD-S 1.6 cooled 6 melts of about 98 atoms (starting temperature 4000 to 4300 K) at 87 to 94 K/ps, with its pressure corrected to DFT's, to 45% of their starting temperature, and then to 300 K in a few ps. VASP, in r²SCAN+rVV10 without spin, then relaxed each glass's atoms and volume at 0 K. Springs kept the hot anions from pairing. So fast a quench leaves more disorder than a real glass has, and the composition may really crystallise or unmix.", "cell": "Number 5 of 6. One cell's values scatter about the glass's.", "atoms_in_the_cell": {"Al": 2, "N": 30, "O": 30, "Si": 36}, "structure": {"method": "A learned potential's quench, last relaxed in r²SCAN+rVV10 by our DFT code.", "cubic_cell_side_angstrom": 10.316, "positions_angstrom": {"Al": [[3.98, 0.31, 4.06], [2.42, 1.03, 8.2]], "N": [[1.13, 1.39, 9.57], [4.76, 9.15, 3.43], [4.0, 0.19, 8.51], [9.77, 1.09, 4.93], [0.45, 2.84, 6.3], [6.18, 9.41, 9.88], [9.16, 8.11, 1.03], [0.84, 9.86, 1.24], [5.33, 3.91, 8.64], [1.97, 7.93, 4.82], [9.78, 7.91, 3.37], [4.79, 1.82, 3.39], [7.52, 4.31, 9.99], [2.8, 2.84, 7.72], [7.19, 5.92, 4.62], [8.76, 5.37, 2.02], [0.59, 4.04, 0.63], [2.6, 5.12, 6.03], [1.12, 5.76, 2.91], [7.32, 1.72, 4.47], [3.55, 5.66, 8.66], [0.08, 9.02, 9.11], [9.42, 6.22, 9.49], [6.66, 0.3, 2.01], [1.46, 6.91, 0.18], [1.6, 0.08, 6.76], [6.91, 7.62, 2.53], [4.5, 6.7, 4.1], [6.47, 6.58, 8.8], [7.58, 2.73, 7.44]], "O": [[1.12, 5.25, 8.2], [6.09, 5.24, 2.12], [1.93, 1.94, 1.78], [8.79, 3.84, 5.44], [5.27, 2.68, 5.97], [8.76, 0.48, 0.02], [7.41, 9.45, 4.37], [8.4, 5.27, 7.25], [9.35, 0.47, 7.41], [9.72, 3.61, 8.65], [3.45, 5.85, 1.06], [2.64, 7.88, 2.37], [8.0, 8.52, 7.95], [2.22, 7.64, 7.41], [5.4, 8.54, 7.39], [3.58, 10.31, 0.87], [2.77, 2.62, 5.01], [4.55, 4.35, 4.26], [7.19, 2.94, 2.04], [3.95, 8.06, 9.82], [2.41, 0.04, 3.39], [5.13, 5.75, 6.54], [10.03, 6.04, 5.23], [3.09, 3.26, 10.26], [9.14, 0.15, 2.74], [10.21, 3.37, 3.27], [6.34, 0.53, 6.9], [4.05, 10.3, 5.78], [10.2, 8.45, 6.46], [6.53, 1.73, 9.93]], "Si": [[2.29, 6.03, 7.44], [10.23, 7.63, 10.11], [6.51, 8.32, 8.56], [5.26, 5.56, 8.12], [6.42, 1.79, 2.92], [3.66, 3.71, 8.84], [3.14, 6.72, 10.02], [2.16, 3.42, 6.29], [6.12, 6.32, 3.41], [7.14, 0.36, 0.32], [8.55, 7.12, 2.31], [1.52, 8.71, 6.32], [4.39, 9.65, 9.93], [0.0, 4.62, 2.2], [9.03, 3.58, 7.19], [0.24, 0.98, 6.41], [1.63, 2.63, 0.37], [2.11, 6.5, 1.76], [6.69, 1.92, 6.14], [0.13, 4.83, 9.45], [7.92, 5.7, 8.99], [7.34, 4.46, 1.45], [0.61, 6.96, 4.16], [9.44, 9.18, 7.73], [4.36, 2.83, 4.63], [4.9, 10.09, 7.1], [0.08, 0.15, 10.1], [6.39, 9.17, 3.05], [3.51, 8.03, 3.74], [8.47, 5.56, 5.47], [6.78, 3.04, 9.02], [9.94, 9.17, 2.19], [8.4, 0.4, 4.16], [4.15, 5.54, 5.25], [2.25, 0.33, 1.82], [9.89, 2.77, 4.71]]}}, "density": {"method": "The volume that VASP's r²SCAN+rVV10 gave after the learned potential's quench.", "known_error": "It was 4% from the measured density (root mean square) in 45 oxide glasses and dense films.", "g_per_cm3": 2.97}, "thermal_conductivity": {"method": "Calculated by the harmonic theory of Allen and Feldman, in r²SCAN+rVV10 without spin, by our plane-wave PAW DFT code. That relaxed the cell's atoms again at its volume, to 0.003 eV/Å, and found its force constants by perturbation theory, at 500 eV and Γ. They were interpolated to 4×4×4 wavevectors, with the long-ranged forces of the Born charges. A mode's diffusivity sums its couplings to the others by the heat flux, and we gave that sum's delta function a Gaussian's standard deviation of 1.8 meV, which is four spacings of the lower half of the modes. The modes have Bose–Einstein statistics, and the structure is frozen at every temperature. Anharmonicity, the long free paths of sound waves, any electrons' heat and a film's interfaces are left out.", "known_error": "It usually reads low, and it failed its check on films. For about 55 bulk oxide glasses at room temperature, it gave a median 0.8 of the measured value, and 0.65 to 1.1 for eight in ten. About a quarter of those were measured as diffusivities, which we multiplied by our own heat capacities. For 19 oxide and nitride films the median was 0.8 too, but that range was 0.5 to 1.6, and it predicted the changes between one laboratory's films no better than assuming none. In–Zn and In–Ga–Zn oxides read 0.45 to 0.75, and no oxide of Hf or Zr could be checked. Other temperatures are nearly unchecked, and the cold values can be much lower still, as Si₃N₄'s was at 100 K.", "cautions": ["Some of these results are doubtful; see the notes after them."], "at_300_k_w_per_m_k": 1.25, "along_x_y_and_z_at_300_k_w_per_m_k": [1.24, 1.32, 1.19], "by_temperature_w_per_m_k": {"100 K": 0.474, "150 K": 0.754, "200 K": 0.967, "250 K": 1.13, "300 K": 1.25, "400 K": 1.42, "500 K": 1.52, "600 K": 1.59}, "notes_on_the_results": {"cautions": ["In this cell, halving or doubling the Gaussian changes the value at 100 K by 12%."]}}, "dielectric_response": {"method": "Perturbation theory in r²SCAN+rVV10 by our DFT code, on a shifted 2×2×2 mesh, with the ions' part from the harmonic modes at Γ. One soft mode can dominate that part in a cell.", "known_error": "These weren't themselves checked against measurements. In 356 oxide cells both constants were a median 2% above those of a method in VASP, whose static constant erred by about 25% against measured oxides. That one was 1.6 to 1.8 times too high for five of nine films with much La or Zr, and only 0.4 to 0.6 of the four highest measured constants, those of Nb₂O₅, SrTa₂O₆, LaLuO₃ and a bismuth borate.", "electronic_dielectric_constant": 3.33, "static_dielectric_constant": 7.0, "mean_born_charges_e": {"Al": 2.69, "N": -2.25, "O": -1.9, "Si": 3.31}}, "run_times": ["r²SCAN+rVV10 relaxation, perturbation theory with a field and Allen–Feldman sums in our DFT code (98 atoms): 325 s on 16 vCPUs (AMD EPYC)."]}